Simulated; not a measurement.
{"formula": "Ba4Mg3Zn2", "space_group": "C2/m", "property": "plasma frequency and Fermi velocity", "method": {"name": "r²SCAN", "program": "The DFT code and BoltzTraP2 26.3.1", "known_error": "In our tests on 28 metals, its plasma frequencies missed the measured ones by 13% in the median and were mostly too high, most of all in the magnets Fe and FeSn, at 1.7 and 2.6 times the measured."}, "notes": ["BoltzTraP2 interpolated the bands from 1217 irreducible k-points. The sums over the Fermi surface are at 300 K, without spin–orbit coupling. The plasma frequency is Drude's, unscreened. All electrons are taken to have one mean free path λ, which isn't calculated. Correlations that make electrons heavier are left out.", "These are the figures of the magnetic order that is given, and can change much with that order.", "The remaining notes are on the crystal's structure and ground state.", "r²SCAN can give a metal moments that are too large, or that the real one lacks, and can choose the wrong order."], "caution": "The crystal's structure or ground state is in some doubt; see the notes after the results.", "structure": {"cell": {"a": 18.971, "b": 4.468, "c": 8.464, "beta": 109.47}, "sites": [["Ba", "4i", 0.2339, 0, 0.2011], ["Ba", "4i", 0.4238, 0, 0.6263], ["Mg", "2a", 0, 0, 0], ["Mg", "4i", 0.0932, 0, 0.757], ["Zn", "4i", 0.4064, 0, 0.036]], "relaxed_in": "r²SCAN", "starting_structure": "a calculated one from the Alexandria database"}, "values": {"plasma_frequency_eV": 2.16, "rms_fermi_velocity_1e5_m_per_s": 3.31, "resistivity_times_mean_free_path_1e-16_ohm_m2": 39.2, "lowest_plasma_frequency_eV": 1.27, "highest_plasma_frequency_eV": 3.09, "resistivity_times_mean_free_path_along_best_axis_1e-16_ohm_m2": 21.6, "resistivity_times_mean_free_path_along_worst_axis_1e-16_ohm_m2": 84.5, "spin_polarisation_of_current_percent": -4}, "ground_state": {"method": "r²SCAN", "program": "dft", "energy_above_hull_meV_per_atom": 46, "magnetic_order": "ferromagnetic"}, "notes_on_the_results": {"notes": ["The plasma frequency is 3.09 eV along b, 1.68 at 30° from the normal to the ab plane and 1.27 at 10° from [10−1], with a root mean square of 2.16.", "The resistivity times λ is 21.6 × 10⁻¹⁶ Ω m² along b, 54.5 at 30° from [101] and 84.5 at 13° from [10−1], with a harmonic mean of 39.2.", "The mean plasma frequency is 1.49 eV for the majority spin and 1.56 eV for the minority spin, which add in squares. In these sums the two spins have 0.29 and 0.33 states per eV and atom, with root-mean-square velocities of 3.34 and 3.28 × 10⁵ m/s. With one relaxation time, the current's spin polarisation is 4%, in favour of the minority spin.", "The remaining notes are on the crystal's structure and ground state.", "A distortion to a lower symmetry shifts atoms by up to 0.06 Å, which is averaged out in the structure that is given."]}, "run_times": {"this_property": ["r²SCAN single point with band energies, 7 runs (9 atoms, 288 k-points, spin-polarised): from 72 s (bands at 69 k-points) to 2.8 min (bands at 1,217 k-points) on 16 vCPUs (AMD EPYC), summing to 12 min.", "BoltzTraP2, band interpolation and Boltzmann transport, 4 runs (9 atoms): from 3 s (13 bands, 69 irreducible k-points) to 9 s (14 bands, 1,217 irreducible k-points) on 4 vCPUs (Intel Xeon), summing to 19 s.", "Together these used 3.3 vCPU-hours."]}}